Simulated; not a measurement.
{"formula": "CsAgPuCl5", "space_group": "C2/c", "property": "relaxed structure and formation energy", "method": {"name": "r²SCAN+U (U = 1 eV on Pu)", "program": "dft", "known_error": "On 18 oxides and halides of Np and Pu in our tests, each left out of the fit of its elements' energies, it missed measured formation enthalpies by 0.04 eV per atom on average, but, partly against estimated enthalpies, it put some halides 0.05 to 0.27 too low."}, "notes": ["A learned potential took the relaxation's first steps, and DFT finished it. No distortion of lower symmetry was looked for, except any that an order of spins or orbitals brings, so the crystal may be unstable against one.", "The values with spin–orbit coupling rest on a further run, with no atom moved and the spins started along c. All the others leave it out.", "The hull is built from a list of measured and predicted phases of these elements, in the same method. Most of those were relaxed by a learned potential and then loosely by DFT, which in a few left the potential's cell as it was.", "The energies of the metals with a U, and of O₂, F₂ and Cl₂, each have a shift that is fitted to measured formation enthalpies.", "The density takes Pu's mass number as 244.", "A label such as Cl1 counts that element's sites, in the structure's order.", "The formation energy is relative to bcc Cs, fcc Ag, Pu's fitted energy and Cl₂'s fitted energy.", "Our list of phases has no other structure of this formula, so none was compared.", "The moments on plutonium are the spins alone, without the orbital moment, which opposes the spin and is usually as large or larger. The real moments on plutonium, and their order, may be quite different, or they may vanish. With five 5f electrons plutonium's real moment is about 1 μB at most, and with six it is zero, so a larger spin here doesn't mean a larger real moment.", "Plutonium has no stable isotope, so this crystal is radioactive.", "The formation energy isn't corrected for spin–orbit coupling.", "In our tests on NpO₂ and PuO₂, the gap in r²SCAN+U was 0.9 to 1.4 eV too narrow (against the measured gaps in McCleskey et al., J. Appl. Phys. 113, 013515, 2013).", "With spin–orbit coupling a gap in r²SCAN+U is usually too narrow, so it needn't be nearer the real one than the gap without.", "r²SCAN+U can choose the wrong magnetic order, or give one to a crystal that really has none."], "caution": "Some of these results are doubtful; see the notes after them.", "structure": {"cell": {"a": 8.992, "b": 12.552, "c": 10.39, "beta": 109.54}, "sites": [["Cs", "4e", 0, 0.3476, 0.25], ["Ag", "4e", 0, 0.6867, 0.25], ["Pu", "4a", 0, 0, 0], ["Cl", "4e", 0, 0.0723, 0.25], ["Cl", "8f", 0.1011, 0.1997, 0.589], ["Cl", "8f", 0.1962, 0.4327, 0.9382]], "relaxed_in": "r²SCAN+U (U = 1 eV on Pu)", "before_relaxation": {"source": "a calculated one from the Alexandria database", "space_group": "C2/c", "cell": {"a": 9.234, "b": 12.771, "c": 10.446, "beta": 111.51}, "sites": [["Cs", "4e", 0, 0.3402, 0.25], ["Ag", "4e", 0, 0.69, 0.25], ["Pu", "4a", 0, 0, 0], ["Cl", "4e", 0, 0.0636, 0.25], ["Cl", "8f", 0.0948, 0.198, 0.5878], ["Cl", "8f", 0.2, 0.4372, 0.9276]]}}, "values": {"formation_energy_eV_per_atom": -1.95, "energy_above_hull_meV_per_atom": 28, "band_gap_eV": 1.94, "gap_is_direct": true, "least_direct_gap_eV": 1.94, "density_g_per_cm3": 3.98, "volume_Å3_per_atom": 34.54, "magnetic_order": "ferromagnetic", "kind_of_order_is_decided_in_this_method": false, "net_moment_μB_per_formula_unit": 5.0, "band_gap_with_spin_orbit_eV": 1.82, "dimensions_of_bonding": 3, "is_polar": false, "nearest_neighbours_Å": {"Ag–Cl": 2.58, "Pu–Cl": 2.72, "Cs–Cl": 3.46}, "neighbours": {"Cs": "9 Cl (7 at 3.46 to 3.81 and 2 at 4.31 Å) and 1 Ag at 4.26 Å", "Ag": "4 Cl (2 at 2.58 and 2 at 2.62 Å) [AgCl₄ tetrahedron, angles 97 to 120°]", "Pu": "6 Cl (4 at 2.72 and 2 at 2.75 Å) [PuCl₆ octahedron, angles 85 to 95°]", "Cl1": "2 Pu at 2.75 Å (141° apart) and 1 Cs at 3.46 Å", "Cl2": "1 Ag at 2.58 Å, 1 Pu at 2.72 Å and 2 Cs at 3.46 and 3.81 Å", "Cl3": "1 Ag at 2.62 Å, 1 Pu at 2.72 Å and 2 Cs at 3.50 and 4.31 Å"}, "lowest_mixture_of_other_formulas": [{"formula": "Cs3PuCl6", "space_group": "C2/c", "share_of_atoms": 0.417, "formation_energy_eV_per_atom": -2.399, "structure_is_by_analogy": true}, {"formula": "PuCl3", "space_group": "P6_3/m", "share_of_atoms": 0.333, "formation_energy_eV_per_atom": -2.461, "structure_is_from": "the Materials Project"}, {"formula": "AgCl", "space_group": "Fm-3m", "share_of_atoms": 0.25, "formation_energy_eV_per_atom": -0.63, "structure_is_from": "the Materials Project"}], "energy_above_that_mixture_meV_per_atom": 28}, "notes_on_the_results": {"notes": ["Through its 4 Cl, Ag shares corners with 4 Pu. Through its 6 Cl, Pu shares corners with 4 Ag and 2 Pu (Pu–Cl–Pu 141°). That count leaves out Cs.", "The magnetic order is undecided, since the lowest states are too close to rank with confidence.", "Occupations of the f shells' natural orbitals, out of 1 for each spin, with U = 1 eV on Pu: Pu, majority 1.00, 0.99 × 4, 0.07 × 2 and minority 0.04 × 2, 0.03, 0.02, 0.01 × 2, 0.00. These 5f orbitals are found without spin–orbit coupling, which would mix them, so the real states are combinations of them.", "The electrons with a U may settle in several states, and this is the lowest that a search found in this cell.", "The band gap is direct, at the zone-boundary point k = (0, 1, 0). Both edges of the gap belong to the majority spin. The valence bands are as high at the zone-boundary point k = (0.5, 0.5, 0), to within 0.01 eV. Here k is in the reciprocal axes of the conventional cell."]}, "run_times": {"relaxation_and_ground_state": ["The learned potential PET-OMat, first guess at the structure, which DFT may not use (16 atoms): 8 s on 4 vCPUs (Intel Xeon).", "r²SCAN+U single point, 8 runs (16 atoms, spin-polarised): from 44 s (12 k-points, light settings) to 3.3 min (3×3×3 k-mesh) on 4 vCPUs (Intel Xeon), summing to 13 min.", "r²SCAN+U single point, 10 runs (spin-polarised): from 22 s (16 atoms, 18 k-points, light settings) to 5.7 min (32 atoms, 48 k-points) on 16 vCPUs (Intel Xeon), summing to 19 min.", "r²SCAN+U search for the lowest filling of the orbitals, 2 runs (16 atoms, 9 k-points, spin-polarised, light settings): 67 s to 2.3 min each on 4 vCPUs (Intel Xeon).", "r²SCAN+U relaxation (16 atoms, 3×3×3 k-mesh, spin-polarised, 17 steps): 7.5 min on 16 vCPUs (Intel Xeon).", "r²SCAN+U single point with band energies, 3 runs (16 atoms, spin-polarised): from 42 s (12 k-points, bands at 17 k-points) to 2.0 min (96 k-points, bands at 54 k-points) on 16 vCPUs (Intel Xeon), summing to 4.6 min.", "r²SCAN+U+SOC single point with band energies, 2 runs (16 atoms, 12 k-points): 2.8 min (bands at 17 k-points) and 25 min (with a search for the band edges over many further k-points) on 16 vCPUs (Intel Xeon).", "Together these used 17 vCPU-hours."]}}